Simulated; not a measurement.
{"formula": "Cs3As2Cl9", "space_group": "P-3m1", "property": "Seebeck coefficient against doping and temperature", "of": {"carriers": "holes"}, "method": {"name": "Boltzmann equation at a constant relaxation time, on HSE06's bands with spin–orbit coupling, as our own script fitted them to its levels and r²SCAN's", "program": "The DFT code and BoltzTraP2 26.3.1", "known_error": "In our only tests with gaps over 1 eV in r²SCAN, on three oxides and TiCoSb, whose gaps reach 2.2 eV, it fell short of all 14 measured coefficients, typically by a third. Our checks add no k-points between the lines that a note describes, so a value can occasionally be off by several times what they show, above all where many bands cross near an edge, as in a supercell."}, "notes": ["Each mass is that of one parabolic band with as many holes and the same conductivity or Seebeck coefficient.", "The values without an axis are for grains of all orientations side by side.", "While one sign of carrier conducts, the coefficient depends on how the relaxation time changes with energy, and not on its length. The second set of values has scattering in proportion to the density of states, which in doped crystals missed measurements by more, nearly always falling short, and sometimes had the wrong sign.", "The highest power factor is sought among the dopings of 10¹⁷ to 10²¹ per cm³ that give the coefficient the carriers' own sign, and leave the Fermi level within 0.5 eV of the gap.", "Doping only moves the Fermi level in the static crystal's bands, which is crude at 10²¹ per cm³. Phonon drag and polarons are left out, and whether the crystal can be so doped or so heated isn't calculated.", "The remaining notes are on the crystal's structure and ground state.", "The gap of a halide in r²SCAN+rVV10 is typically 25 to 35% too narrow, by our tests."], "structure": {"cell": {"a": 7.311, "c": 8.918}, "sites": [["Cs", "1a", 0, 0, 0], ["Cs", "2d", "1/3", "2/3", 0.3239], ["As", "2d", "1/3", "2/3", 0.8124], ["Cl", "3e", 0.5, 0, 0], ["Cl", "6i", 0.1782, 0.8218, 0.6697]], "relaxed_in": "r²SCAN+rVV10", "starting_structure": "a calculated one from the Materials Project"}, "values": {"net_doping_per_cm3": [1e+18, 1e+19, 1e+20, 1e+21], "seebeck_coefficient_microvolt_per_K": {"300 K": [517, 320, 138, 29], "600 K": [600, 402, 210, 55], "900 K": [646, 447, 252, 74]}, "seebeck_coefficient_with_scattering_by_density_of_states_microvolt_per_K": {"300 K": [478, 282, 105, -3], "600 K": [555, 358, 166, 12], "900 K": [598, 400, 205, 31]}, "seebeck_coefficient_by_axis_microvolt_per_K": {"a": {"300 K": [532, 335, 151, 43], "600 K": [621, 424, 231, 79], "900 K": [671, 473, 278, 99]}, "c": {"300 K": [507, 310, 127, 4], "600 K": [580, 382, 189, 7], "900 K": [616, 417, 220, 17]}}, "conductivity_over_relaxation_time_1e18_per_ohm_m_s": {"300 K": [0.026, 0.26, 2.5, 19], "600 K": [0.024, 0.24, 2.3, 17], "900 K": [0.021, 0.21, 2.1, 15]}, "conductivity_over_relaxation_time_by_axis_1e18_per_ohm_m_s": {"a": {"300 K": [0.016, 0.16, 1.7, 18], "600 K": [0.017, 0.17, 1.8, 17], "900 K": [0.017, 0.17, 1.7, 16]}, "c": {"300 K": [0.045, 0.45, 4.2, 20], "600 K": [0.038, 0.37, 3.5, 17], "900 K": [0.03, 0.29, 2.8, 14]}}, "fermi_level_below_the_valence_band_top_eV": {"300 K": [-0.09, -0.03, 0.05, 0.27], "600 K": [-0.24, -0.12, 0.02, 0.26], "900 K": [-0.41, -0.23, -0.04, 0.24]}, "conductivity_mass_in_electron_masses": {"300 K": [1.1, 1.1, 1.1, 1.5], "600 K": [1.2, 1.2, 1.2, 1.6], "900 K": [1.3, 1.3, 1.4, 1.8]}, "seebeck_mass_in_electron_masses": {"300 K": [1.2, 1.2, 1.2, 0.97], "600 K": [1.1, 1.1, 1.1, 0.94], "900 K": [1.1, 1.1, 1.1, 0.86]}, "highest_power_factor_over_relaxation_time_1e10_W_per_m_K2_s": {"300 K": 4.8, "600 K": 11, "900 K": 16}, "doping_at_that_power_factor_per_cm3": {"300 K": 9e+19, "600 K": 2e+20, "900 K": 3e+20}, "seebeck_coefficient_at_that_power_factor_microvolt_per_K": {"300 K": 146, "600 K": 157, "900 K": 171}, "gap_of_these_bands_eV": 3.18}, "ground_state": {"method": "r²SCAN+rVV10", "program": "dft", "energy_above_hull_meV_per_atom": 0, "magnetic_order": "none"}, "notes_on_the_results": {"notes": ["The bands are r²SCAN's, corrected by a fit to HSE06's own levels at 36 k-points. Near the edges the fit misses a point that is left out of it by about 1 meV, on average.", "The bands have a gap of 3.18 eV, against a gap of 2.65 eV in r²SCAN with spin–orbit coupling.", "Within 0.3 eV of their top, the valence bands have maxima at Γ (one valley).", "The sums count the calculated bands' states within 1.2 eV of the band edges, with BoltzTraP2's limit on the Fermi function's argument (fd._FD_XMAX) set to 60. For the second set, our script finds the mean squared velocity at each energy in bins of 0.005 meV, on up to eight randomly shifted k-meshes.", "BoltzTraP2 interpolated the bands from 226 k-points that symmetry leaves distinct, and misses further points near the edges by about 1 meV. The crystal's lattice planes lie up to 8.9 Å apart, so each k-point near a band edge was put on a line of 20 across the zone, at right angles to those planes. As a check, the sums were repeated with lines of half as many, and with a Fourier series that is smoother from one line to the next, each time with other random shifts. That changes the given tables of Seebeck coefficients and conductivities by 1% or less, with a coefficient's size taken as at least 86 μV/K and at most 500.", "The remaining notes are on the crystal's structure and ground state.", "The crystal's relaxation began in space group P321 with 14 atoms in the primitive cell, and ended within 0.03 Å of the higher symmetry of space group P-3m1."]}, "run_times": {"this_property": ["r²SCAN single point, 2 runs (14 atoms): 10 s (36 k-points) and 11 s (5×5×5 k-mesh) on 4 vCPUs (AMD EPYC).", "r²SCAN single point with band energies, 3 runs (14 atoms, 36 k-points): from 10 s (bands at 14 k-points) to 18 s (bands at 24 k-points) on 4 vCPUs (AMD EPYC), summing to 38 s.", "r²SCAN+SOC single point with band energies, 4 runs (14 atoms, 36 k-points): from 6 s (bands at 4 k-points) to 50 s (bands at 76 k-points) on 16 vCPUs, summing to 87 s.", "Gaussian-process model of a hybrid's correction to the bands, 3 runs: 2 s each on 4 vCPUs (AMD EPYC), summing to 6 s.", "HSE06+SOC single point with band energies, 3 runs (14 atoms, 18 k-points, light settings): from 1.8 min (bands at 12 k-points) to 2.6 min (bands at 9 k-points) on 32 vCPUs (Intel Xeon), summing to 6.3 min.", "r²SCAN+SOC single point with band energies, 2 runs (14 atoms, 36 k-points): 81 s (bands at 80 k-points) and 1.9 min (bands at 81 k-points) on 16 vCPUs (Intel Xeon).", "BoltzTraP2, band interpolation and Boltzmann transport, 3 runs (14 atoms, 5 bands): from 8 s (226 irreducible k-points) to 13 s (116 irreducible k-points) on 4 vCPUs (AMD EPYC), summing to 30 s.", "BoltzTraP2, band interpolation and search for valleys (14 atoms, 5 bands, 71 irreducible k-points): 3 s on 4 vCPUs (AMD EPYC).", "Together these used 4.7 vCPU-hours."]}}